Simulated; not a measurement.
{"formula": "KCN", "space_group": "Pmmn", "property": "relaxed structure and ground state", "method": {"name": "r²SCAN+rVV10", "program": "dft", "in_general": "The crystal is relaxed with density functional theory in a plane-wave PAW code, using r²SCAN+rVV10, with spin. That is r²SCAN, a meta-GGA functional, with the nonlocal rVV10 term for dispersion forces. DFT starts from a learned potential's guess (PET-MAD or PET-OMat) where that lies near the starting structure, and from the starting structure too where the guess goes far. A few collinear magnetic orders are tried wherever a moment survives, and the relaxation keeps the starting symmetry unless such an order lowers it. All this is at 0 K, for perfectly ordered crystals, without zero-point energy, spin–orbit coupling or a Hubbard U.", "caveats": ["At room temperature it is cubic, with its CN ions oriented at random. This is the ordered orthorhombic form that it takes when cold."]}, "structure": {"origin_choice": 2, "cell": {"a": 4.141, "b": 6.009, "c": 5.285}, "sites": [["K", "2a", 0.25, 0.25, 0.2236], ["C", "2b", 0.25, 0.75, 0.3617], ["N", "2b", 0.25, 0.75, 0.1404]], "relaxed_in": "r²SCAN+rVV10", "starting_structure": "a calculated one from the Materials Cloud three-dimensional crystals database, as copied in the data set Massive Atomic Diversity", "before_relaxation": {"space_group": "Pmmn", "origin_choice": 2, "cell": {"a": 4.145, "b": 6.061, "c": 5.267}, "sites": [["K", "2a", 0.25, 0.25, 0.2275], ["C", "2b", 0.25, 0.75, 0.3602], ["N", "2b", 0.25, 0.75, 0.1366]]}}, "values": {"volume_Å3_per_atom": 21.92, "density_g_per_cm3": 1.64, "formation_energy_eV_per_atom": -0.384, "cohesive_energy_eV_per_atom": 4.86, "band_gap_eV": 5.56, "least_direct_gap_eV": 5.83, "magnetic_order": "none"}, "notes_on_the_results": {"notes": ["Relaxed KCN: space group Pmmn, 6 atoms in the primitive cell, 21.92 Å³ per atom, 1.64 g/cm³", "Neighbours: K has 4 N (2 at 2.83 and 2 at 3.04 Å) and 4 C (2 at 3.02 and 2 at 3.09 Å). C has 1 N at 1.17 Å and 4 K (2 at 3.02 and 2 at 3.09 Å). N has 1 C at 1.17 Å and 4 K (2 at 2.83 and 2 at 3.04 Å).", "Formation energy: −0.384 eV per atom, from bcc K (space group Im-3m), graphite (space group P6_3/mmc) and N₂ molecules.", "Cohesive energy: 4.86 eV per atom, from free atoms. The elements' own are K 0.92, C 7.71, N 4.80.", "Magnetism: no moments survive from a start with parallel spins.", "Band gap (r²SCAN+rVV10): 5.56 eV, indirect, from the zone-boundary point k = (0, 0, 0.5) to Γ. The least direct gap is 5.83 eV, at a point near k = (0, 0, 0.23). Here k is in the reciprocal axes of the conventional cell."]}, "run_times": {"this_calculation": ["r²SCAN+rVV10 single point, 2 runs (6 atoms): 4 s (72 k-points, spin-polarised) and 4 s (300 k-points) on 4 vCPUs (AMD EPYC).", "r²SCAN+rVV10 relaxation (6 atoms, 72 k-points, 6 steps): 5 s on 4 vCPUs (AMD EPYC).", "r²SCAN+rVV10 single point with band energies, 2 runs (6 atoms, 72 k-points): 5 s (bands at 25 k-points) and 6 s (bands at 111 k-points) on 4 vCPUs (AMD EPYC).", "Together these used 96 vCPU-seconds."]}}